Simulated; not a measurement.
{"formula": "Y4Ti3GeO14", "space_group": "R-3m", "property": "point defect", "of": {"defect": "Ti on Ge's site"}, "method": {"name": "DD-RSH-CAM supercell at one k-point, with the atoms held where r²SCAN left them after a search in PBEsol, and corrected for its size", "program": "VASP 6.6.1, with our DFT code for the band gap and the permittivities, and pydefect 0.10.1 for the correction"}, "notes": ["Charges from +4 to −2 were calculated, in a supercell of 88 atoms whose images lie 10.1 Å apart. There, at one mean-value k-point, away from Γ, VASP relaxed 21 defect structures with PBEsol, and then, with r²SCAN, the best at each charge that the defect held. A relaxation stops, often at its first step in the second functional, once it is predicted to gain under 4 meV more in the first or 8 meV in the second, and that gain is counted. One that runs out of steps may have up to 50 meV left. The size correction (after Kumagai and Oba) uses a static permittivity of 42 to 103 by axis.", "VASP then ran DD-RSH-CAM on five of the defect's structures and on the perfect cell, with the atoms held. Those are the states that were stable in r²SCAN or might become so, with any other spin that lay lowest in PBEsol but that neither of the two could hold, and the hybrid hasn't tested any other charge. The valence-band top is the perfect cell's highest level, moved by r²SCAN's step from its k-point to the true top, and the gap of 5.7 eV is DD-RSH-CAM's by our DFT code. DD-RSH-CAM's share of exact exchange falls from 100% at short range to 20% at long range, which is the inverse of the crystal's electronic permittivity, and is half way between at 0.3 Å. Where a band edge is made of d levels whose shell isn't full, DD-RSH-CAM's gap can be far too wide: by 1 to 3 eV in the monoxides from MnO to NiO (Liu et al., 2020, J. Phys.: Condens. Matter 32, 015502). In our tests it is 0.7 eV too wide in TiO₂, whose shell is empty, and in LiCoO₂, whose cobalt has no moment, it is 6.5 eV where HSE06 gives 4.2.", "Where Ti has a partly filled d or f shell, its levels are less sure, since its structures and spins come from semilocal functionals, and a hybrid too can misplace such a shell.", "Each charge's spin was chosen at a k-point that splits degenerate levels, and in PBEsol unless another came close there, so a higher one may be the true one. An electron that might trap itself beside it wasn't sought. This Ti has no valence electron left to give once the defect's charge is 0, so at +2 the further holes are on the host's atoms. Only the nearest neighbours are listed, so longer bonds may be left out.", "The remaining notes are on the crystal's structure and ground state.", "In a wide-gap oxide of Ti, V, Nb, Ta, Mo or W, the gap in r²SCAN is typically 0 to 15% below the measured edge of absorption, by our tests."], "caution": "Some of these results are doubtful; see the notes after them.", "structure": {"cell": {"a": 7.116, "c": 17.373}, "sites": [["Y", "3a", 0, 0, 0], ["Y", "9d", 0.5, 0, 0.5], ["Ti", "9e", 0.5, 0, 0], ["Ge", "3b", 0, 0, 0.5], ["O", "6c", 0, 0, 0.1255], ["O", "18h", 0.132, 0.868, 0.4435], ["O", "18h", 0.1362, 0.8638, 0.6949]], "relaxed_in": "r²SCAN", "starting_structure": "a guess, made by putting other elements into another crystal's structure, and relaxing or resizing it with learned potentials"}, "values": {"host_band_gap_eV": 5.7, "stable_charges": null, "transition_levels": [{"charges": "+3/+2", "above_valence_band_eV": null, "below_conduction_band_eV": null}, {"charges": "+2/0", "above_valence_band_eV": null, "below_conduction_band_eV": null}, {"charges": "0/-2", "above_valence_band_eV": null, "below_conduction_band_eV": null}]}, "ground_state": {"method": "r²SCAN", "program": "our DFT code", "energy_above_hull_meV_per_atom": 6, "magnetic_order": "none"}, "notes_on_the_results": {"notes": ["The study in r²SCAN has these doubts. At a charge of −2, but for the move of the conduction-band bottom to HSE06's, electrons are bound hardly more deeply than in the perfect crystal, if at all, and may lie on the host. So that charge isn't counted. Whether a charge more negative than 0 is stable isn't known, since that turns on an energy that this method can't give. The hybrid ran only on its structures, so a level beside a charge of −2 isn't settled here either.", "As the Fermi level rises through the gap, the defect's charge seems to go from +3 to +2, then 0, then −2. (+3/+2) isn't settled, and came out 1.40 eV above the valence-band top and 4.30 eV below the conduction-band bottom. (+2/0) isn't settled, and came out 1.57 eV above the valence-band top and 4.13 eV below the conduction-band bottom. It takes more than one electron at once (negative U), and there the charge +1 lies 0.37 eV higher. (0/−2) isn't settled: at a charge of −1, its hole might trap itself in so polar a crystal, and no distortion that would trap it was calculated. Whatever that state's energy, the charges 0 and −2 cross 4.95 eV above the valence-band top and 0.75 eV below the conduction-band bottom. The charge of 0 may not be stable at all, since the state at a charge of −1 may lie lower.", "Counting from the valence-band top, the study from r²SCAN's energies, in HSE06's gap of 4.5 eV, has (+3/0) at 0.77 eV; (0/−2) unsettled at 3.94 eV. That puts (+3/0) 3.72 eV below HSE06's conduction-band bottom. Not all of that study's levels are settled.", "At a charge of 0, it has 6 O at 1.96 Å, where Ge had 6 O at 1.90 Å. At a charge of −2, it has 6 O at 1.93 to 2.05 Å, where Ge had 6 O at 1.90 Å. At a charge of +2, it has 6 O at 1.82 to 2.07 Å, where Ge had 6 O at 1.90 Å, and lies 0.3 Å off the site, and two O have formed a bond of 1.52 Å. At a charge of +3, with one unpaired electron and 85% of the atoms' spin on two O, it has 6 O at 1.79 to 2.14 Å, where Ge had 6 O at 1.90 Å, and lies 0.4 Å off the site, and one O atom has moved 0.7 Å off its site, and two O have formed a bond of 1.38 Å.", "At a charge of +3, DD-RSH-CAM leaves a force of 2.6 eV/Å, net of any in the perfect cell, on an atom, so that state might gain up to some tenths of an eV by relaxing."], "on_the_method": {"known_error": "This sort of defect wasn't checked systematically, but donors' levels deeper than 0.1 eV were 0.4 eV from measured ones on average, and anion vacancies' 0.2 eV."}}, "run_times": {"this_property": ["Our DFT code, r²SCAN DFPT permittivity and Born charges with their ground state (22 atoms, 50 k-points, further k-points of its own for the field's response): 19 s on 16 vCPUs (AMD EPYC).", "Our DFT code, RPA@r²SCAN dielectric matrix at one q-point with its ground state (22 atoms, 4 k-points, 1,059 empty bands, 150 eV screening cutoff): 28 s on 16 vCPUs (Intel Xeon).", "Our DFT code, DD-RSH-CAM single point (22 atoms, 3×3×3 k-mesh): 41 s on 16 vCPUs (Intel Xeon).", "Our DFT code, DD-RSH-CAM's screened stand-in single point with band energies (22 atoms, 3×3×3 k-mesh, bands at 2 k-points): 32 s on 16 vCPUs (AMD EPYC).", "Our DFT code, r²SCAN single point (22 atoms, 50 k-points): 5 s on 4 vCPUs (AMD EPYC).", "Our DFT code, HSE06 single point with band energies (22 atoms, 3×3×3 k-mesh, bands at 2 k-points): 47 s on 16 vCPUs (AMD EPYC).", "Our DFT code, r²SCAN single point with band energies (22 atoms, 4×4×4 k-mesh, bands at 4 k-points): 7 s on 4 vCPUs (AMD EPYC).", "Our DFT code, r²SCAN DFPT Γ-point phonons, permittivity and Born charges with their ground state (22 atoms, 50 k-points, further k-points of its own for the field's response): 40 s on 16 vCPUs (AMD EPYC).", "pydefect, finite-size charge corrections, 30 runs: 2 to 6 s each on 4 vCPUs, summing to 81 s.", "Its runs, timed or not, include those on the perfect crystal, and the semilocal search for the defect's structures."]}}